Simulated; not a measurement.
{"property": "core-level binding energies and their shifts (XPS)", "molecule": "Al(OiPr)3", "molecule_name": "triisopropoxoaluminium", "structure_from": "One conformer of a single free molecule, which r²SCAN+rVV10 in our DFT code relaxed from the learned potential OrbMol's. Some such vapours are largely dimers, and some of these compounds may never have been made.", "series": ["Core levels of compounds of Al, as free molecules, changing the ligands"], "definition": "A binding energy is the energy that takes one electron out of that atom's core shell, with the other electrons relaxed and the nuclei held, as in the main line of an X-ray photoelectron spectrum (XPS). It counts from the vacuum level. A shift is this line less the other, so that a positive one is a higher binding energy. Its initial-state part is the change in the depth of the shell's Kohn–Sham level without a hole, and its final-state part is the rest, which is negative where the hole is better screened. Satellites, multiplets and vibrations are left out.", "method": "Plane-wave PAW DFT in VASP 6.6.1, in r²SCAN, HSE06, RPBE and PBEsol, all on that one structure, with a cutoff of 450 eV, real-space projectors, Gaussian smearing of 0.05 eV and a cube 18 Å wide, with the Coulomb kernel cut off. The PAW files are Al_GW, C, O and H. Each energy is the difference of two self-consistent total energies, with and without the hole (ΔSCF). The hole is spherical and has no spin, and the rest of the core is frozen. The runs have no spin. The electron leaves the molecule. With a hole the bands' fillings are held, with few or no empty bands, so VASP's warnings of too few bands and of their order are expected. The energy is minimised until a step gains under 3 meV, or for at most 40 steps (twice, if those still gain over 30), in PBEsol from the ground state's orbitals, and then in each other functional from the last one's. That aims at the state which grows out of the ground state, though where the hole pulls an empty level down, electrons can drift into it. Charges are Bader's, from critic2, and count the hole's own. They're only a rough guide to a shift, since a hole makes its atom's basin swell, and the border between two atoms of one element moves easily.", "scale": "The calculation gives only differences, so each functional is made to match one measured line of each element, which no shift depends on: Al 2p3/2 at 72.7 eV from the Fermi level in aluminium (as given by Preobrajenski et al., 2021), with HSE06 made to match r²SCAN on AlCl3 gas instead; C 1s at 290.84 eV in CH4 gas (as given by Wang and Chong, 2025); O 1s at 539.9 eV in H2O gas (as given by Ozaki et al., 2016). ", "known_errors": "Our lab check was on free molecules. r²SCAN missed 90 measured shifts between two gases or two atoms of one by 0.14 eV on average, or 7% of their mean size (HSE06 by 0.16 eV, RPBE by 0.21 eV and PBEsol by 0.17 eV), and by 0.8 at most, and had the right sign in 86 of the 86 of 0.2 eV or more. That met our own marks. It didn't cover all of this molecule's elements. The scale of Al is set in a metallic crystal, and carries over to other materials less well. On such scales r²SCAN's binding energies of gases were off from measurements by -0.1 to +0.1 eV for Sn, -1.2 to -0.3 eV for Ti, -1.1 to -0.3 eV for Cr, +0.3 to +0.4 eV for Fe and +0.2 to +0.9 eV for Co (at most 0.3%), and no other element was tested. A distance between such a line and another element's has that error too, and shifts between like compounds should be surer. On the molecules by which we chose the PAW files, r²SCAN's shifts differed on average from those of all-electron PySCF, whose whole core relaxes, by 0.15 eV for Al (6%; 6 molecules; 0.09 eV in the final-state part alone), 0.05 eV for C (1%; 10 molecules; 0.03 eV in the final-state part alone) and 0.03 eV for O (2%; 8 molecules; 0.05 eV in the final-state part alone). A line also depends on its structure: bonds 0.02 Å shorter moved one molecule's Hf 4f by 0.22 eV.", "lines": [{"line": "Al 2p3/2", "atom": "Al1", "which_is": "Al bonded to 3 O", "atoms_like_it_with_itself": 1, "bond_lengths_ang": {"O": [1.68, 1.68, 1.69]}, "binding_energy_eV": {"r²SCAN": 79.85, "HSE06": 79.89, "RPBE": 79.72, "PBEsol": 79.72}, "shifts": [{"from": "free AlCl3's Al bonded to 3 Cl", "eV": {"r²SCAN": -2.78, "HSE06": -2.75, "RPBE": -2.67, "PBEsol": -2.69}, "initial-state_part_in_r²SCAN_eV": -2.88, "final-state_part_in_r²SCAN_eV": 0.1}], "in_r²SCAN": {"bader_charge_without_and_with_the_hole_e": [2.44, 2.81]}}, {"line": "C 1s", "atom": "C2", "which_is": "C bonded to 3 H and C", "atoms_like_it_with_itself": 6, "bond_lengths_ang": {"H": [1.09, 1.09, 1.09], "C": [1.52]}, "binding_energy_eV": {"r²SCAN": 290.27, "HSE06": 290.29, "RPBE": 290.23, "PBEsol": 290.29}, "shifts": [{"from": "free CH4's C bonded to 4 H", "eV": {"r²SCAN": -0.57, "HSE06": -0.55, "RPBE": -0.61, "PBEsol": -0.54}, "initial-state_part_in_r²SCAN_eV": 0.14, "final-state_part_in_r²SCAN_eV": -0.71}], "in_r²SCAN": {"bader_charge_without_and_with_the_hole_e": [0.04, -1.13]}}, {"line": "C 1s", "atom": "C3", "which_is": "C bonded to H, O and 2 C", "atoms_like_it_with_itself": 3, "bond_lengths_ang": {"H": [1.1], "O": [1.42], "C": [1.52, 1.52]}, "binding_energy_eV": {"r²SCAN": 291.92, "HSE06": 291.98, "RPBE": 291.81, "PBEsol": 291.97}, "shifts": [{"from": "free CH4's C bonded to 4 H", "eV": {"r²SCAN": 1.08, "HSE06": 1.14, "RPBE": 0.97, "PBEsol": 1.13}, "initial-state_part_in_r²SCAN_eV": 1.97, "final-state_part_in_r²SCAN_eV": -0.89}], "in_r²SCAN": {"bader_charge_without_and_with_the_hole_e": [0.6, -0.53]}}, {"line": "O 1s", "atom": "O4", "which_is": "O bonded to C and Al", "atoms_like_it_with_itself": 3, "bond_lengths_ang": {"C": [1.42], "Al": [1.69]}, "binding_energy_eV": {"r²SCAN": 536.93, "HSE06": 536.9, "RPBE": 536.8, "PBEsol": 537.04}, "shifts": [{"from": "free H2O's O bonded to 2 H", "eV": {"r²SCAN": -2.97, "HSE06": -3.0, "RPBE": -3.1, "PBEsol": -2.86}, "initial-state_part_in_r²SCAN_eV": -0.86, "final-state_part_in_r²SCAN_eV": -2.11}], "in_r²SCAN": {"bader_charge_without_and_with_the_hole_e": [-1.4, -0.78]}}], "agreement_of_the_functionals": {"shifts_whose_sign_they_agree_on": 4, "shifts_whose_sign_they_disagree_on": 0, "their_mean_span": "0.15 eV, or 8% of the shifts' mean size"}, "structure": {"about": "In Å. The atoms with lines are numbered.", "atoms": ["Al1 0.00 0.00 0.00", "C2 -1.49 0.37 -3.02", "C3 2.77 0.29 -0.59", "O4 -1.52 0.39 -0.60", "C 3.12 -1.19 -0.58", "C 3.17 0.98 0.71", "O 1.38 0.47 -0.84", "H 2.82 -1.66 -1.52", "H 4.20 -1.33 -0.46", "H 2.62 -1.69 0.25", "H 3.30 0.77 -1.42", "H 4.25 0.91 0.87", "H 2.89 2.03 0.68", "H 2.66 0.50 1.55", "C -1.95 1.10 -1.76", "C -1.45 2.53 -1.73", "H -1.85 -0.66 -3.01", "H -0.40 0.36 -3.07", "H -1.88 0.86 -3.92", "H -3.04 1.10 -1.73", "H -1.83 3.10 -2.58", "H -1.77 3.02 -0.81", "H -0.36 2.55 -1.77", "C -1.65 -0.26 2.94", "C -0.82 -1.38 2.35", "C -1.68 -2.43 1.68", "O 0.14 -0.86 1.44", "H -2.24 0.23 2.16", "H -1.01 0.49 3.41", "H -2.34 -0.64 3.70", "H -0.25 -1.86 3.16", "H -2.37 -2.89 2.39", "H -2.26 -1.97 0.87", "H -1.05 -3.22 1.25"]}, "run_times": ["the ground state of a molecule in VASP, in PBEsol and then RPBE and then r²SCAN and then HSE06 (34 atoms): 357 s on 16 vCPUs (AMD EPYC).", "a core hole of a molecule in VASP, in PBEsol and then RPBE and then r²SCAN and then HSE06, 4 runs (34 atoms): 239 to 300 s each on 16 vCPUs (AMD EPYC, Intel Xeon)."]}